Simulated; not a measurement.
{"property": "adsorption energy", "adsorbate": "MoF6", "adsorbate_name": "molybdenum hexafluoride", "adsorbate_formula": "F6Mo", "surface": "W(110), with half a layer of O in threefold hollows (2×1)", "series": ["Adsorption of compounds of Mo on W(110), with half a layer of O in threefold hollows (2×1), changing the ligands", "Adsorption of the compounds MF6 on W(110), with half a layer of O in threefold hollows (2×1), changing the central atom M", "Adsorption of MoF6 on metals with adsorbed O, changing the metal, with its usual cover of O"], "definition": "The energy of the slab with one adsorbate, less those of the relaxed clean slab and the free adsorbate, so that a negative one means binding. It has no zero-point, thermal or spin–orbit term.", "method": "Plane-wave PAW DFT, with a dipole correction and Gaussian smearing of 0.2 eV, extrapolated to none. r²SCAN+rVV10 relaxed the slabs at a cutoff of 570 eV with a Γ-centred 3×3 mesh. rev-vdW-DF2 and vdW-DF2 each relaxed the lowest structure and its references again, with no search of its own (so a looser form may be lower in it) and with the slab scaled to its own lattice, at 510 eV (570 for vdW-DF2). The free adsorbate is in a box, at Γ with 0.01 eV of smearing. The DFT code's cutoffs are the middle of a smooth edge, and its single points have its search for lower electronic states. Its runs with the adsorbate are spin-polarised, with a free moment.", "slab": "The slab was cut from the bulk crystal, with 4 atomic layers. The lowest 2 are held at the bulk's places. Its cell has 64 W and 8 O, and one adsorbate on one side, which is 0.88 per nm².", "search": "The learned potential PET-MAD with D3 and another learned potential proposed poses from 240 starts and 48 further moves. DFT took a few steps in 13 trials, and went on to relax 4. The search was for the whole molecule, and didn't look for its reactions, whose products may lie much lower. Starts were put in contact, so a barrier may lie between the gas and a structure here.", "known_errors": "This sort of face wasn't checked against measurements. On others r²SCAN+rVV10 mostly bound small adsorbates too strongly, with mean errors of 23% for atoms, radicals and CO on bare metals, 31% for other molecules there and 41% on bare conducting compounds. Against the RPA on its own structures, on Cu, Ru, Mo and TiN, r²SCAN+rVV10 bound molecules more strongly by 0.42 eV on average (44%, in 38 cases), and atoms and radicals by 0.45 eV (12%, in 17). rev-vdW-DF2 did so by 21% and 13%. In 70 random cases, two searches that were at least as thorough as this one differed by over 0.05 eV in five (by up to 1.2 eV, or about 50%), and in a sixth only one of them found a minimum with the molecule whole. So a lower structure is missed in a few per cent or more. In 25 cases, 1.3 to 2 times the area moved the energy by 0.02 eV on average (1%), and 0.19 at most. On ten metallic faces two more held layers moved CO's and O's energies by 0.06 eV on average (2%), and by 0.13 at most.", "adsorption_energy_eV": {"r²SCAN+rVV10": -1.83, "rev-vdW-DF2": -1.23, "vdW-DF2": -1.56}, "lower_product_from_another_start": {"about": "So in r²SCAN+rVV10 the whole adsorbate is at best metastable. The barrier to this wasn't calculated and may be high, and other products may lie lower.", "spin": "Unlike the main structure, this one was calculated without spin, and wasn't tested for a magnetic state.", "binding": "It is split into F5Mo (bonded to the surface's O and W) and F (bonded to the surface's W). Within the adsorbate 1 Mo–F bond opened. Within the slab 1 W–O bond opened.", "energy_from_the_same_zero_eV": {"r²SCAN+rVV10": -2.01, "rev-vdW-DF2": -1.55, "vdW-DF2": -1.6}}, "log10_of_the_desorption_rate_per_s": {"about": "Only an estimate, which takes the binding energy for the barrier. Its prefactor of 1e16 per second is assumed, and could be off by two or three powers of ten. Each 0.1 eV of error in the energy is about another, and r²SCAN+rVV10 mostly binds too strongly, so the true rate is probably higher, and may lie outside the range. A reaction may come first.", "150 °C": {"r²SCAN+rVV10": -6, "range_over_the_functionals": [-6, 1]}, "300 °C": {"r²SCAN+rVV10": 0, "range_over_the_functionals": [0, 5]}}, "in_r²SCAN+rVV10": {"geometry": {"about": "A bond here is a distance within 0.4 Å of the sum of two covalent radii, or 0.3 Å with H.", "binding": "2 of its F are each bonded to 1 W of the surface.", "bonds_to_the_surface": {"adsorbate F (which had bonds to 1 Mo) to surface W (which had 1 O among its neighbours)": {"ang": [2.13, 2.16], "bond_index_ICOBI": [0.29, 0.26]}}, "height_of_its_lowest_F_over_the_outermost_O_ang": 0.98, "its_most_changed_bonds_free_and_adsorbed_ang": {"Mo–F": [[1.829, 2.084], [1.829, 2.08], [1.829, 1.845], [1.829, 1.843]]}, "largest_move_in_the_slab_but_for_H_ang": {"W": 0.15}, "shortest_distance_to_its_periodic_images_ang": 7.78}, "parts_of_the_energy_eV": {"straining_the_slab": 0.29, "straining_the_adsorbate": 1.45, "joining_the_two_in_those_shapes": -3.57}, "rVV10's_term_within_the_whole_eV": -0.43, "bader_charges_e": {"net_on_the_adsorbate's_atoms": -0.93, "at_its_closest_bonds_before_and_after": {"adsorbate F (which had bonds to 1 Mo)": [-0.54, -0.73], "surface W (which had 1 O among its neighbours)": [0.38, 0.67]}}, "dipole_of_the_free_adsorbate_debye": 0.0, "work_function_clean_and_covered_eV": [5.13, 5.95], "d_band_centre_of_the_clean_site_from_the_fermi_level_eV": {"W": -0.18}, "moments_muB": {"free_adsorbate": 0.0, "clean_slab": 0.0, "slab_with_the_adsorbate": 1.16, "of_which_on_the_adsorbate_by_hirshfeld": 1.16}, "other_relaxed_structures": [{"binding": "3 of its F are each bonded to 1 W of the surface. Within the slab 2 W–O bonds opened and 2 W–O bonds formed.", "closest_bonds": ["adsorbate F (which had bonds to 1 Mo) to surface W (which had 1 O among its neighbours), 2.14 Å", "adsorbate F (which had bonds to 1 Mo) to surface W (which had 1 O among its neighbours), 2.16 Å"], "spin": "Unlike the main structure, this one was calculated without spin, and wasn't tested for a magnetic state."}, {"binding": "Its Mo is bonded to 1 O of the surface; 2 of its F are each bonded to 1 W of the surface.", "closest_bonds": ["adsorbate Mo (which had bonds to 6 F) to surface O (which had bonds to 3 W), 2.06 Å", "adsorbate F (which had bonds to 1 Mo) to surface W (which had 1 O among its neighbours), 2.07 Å"], "spin": "Unlike the main structure, this one was calculated without spin, and wasn't tested for a magnetic state.", "energy_from_the_same_zero_eV": -1.17}], "structure": {"about": "In Å, from the slab's nearest atom, with z along the outward normal.", "cell_ang": [[10.951, 0.0, 0.0], [-3.65, 10.325, 0.0], [0.0, 0.0, 29.0]], "adsorbate": ["Mo -1.01 1.13 3.61", "F -1.63 2.33 4.87", "F -0.47 -0.16 2.07", "F -1.49 2.40 2.03", "F -2.66 0.41 3.26", "F 0.65 1.86 3.44", "F -0.53 -0.10 4.90"], "nearest_atoms_of_the_slab": ["W 0.00 0.00 0.00", "W -0.91 2.61 -0.04", "O 1.55 0.95 1.06", "O 0.62 3.53 1.06", "O -4.05 0.88 1.03", "W -3.53 2.53 -0.09", "W -2.64 -0.07 -0.09", "O -3.12 -1.71 1.05", "O 2.34 -1.69 1.06", "W -1.70 -2.64 -0.08", "W 0.92 -2.54 -0.13", "W -1.80 5.22 -0.14", "O -4.94 3.46 1.05", "W 1.96 2.55 -0.10"]}}, "as_the_other_functionals_relaxed_it": {"rev-vdW-DF2": {"lattice_longer_by_percent": 0.3, "bond_from_its_F_to_W_ang": 2.16}, "vdW-DF2": {"lattice_longer_by_percent": 2.7, "bond_from_its_F_to_W_ang": 2.19}}, "orbital_levels_from_the_vacuum_eV": {"about": "An empty level within 1.2 eV of the vacuum is left out.", "r²SCAN+rVV10": {"free_adsorbate": {"highest_filled": -11.13, "lowest_empty": -6.26}}}, "runs_below": "They are those on the slab with its adsorbate, and any that ran out of memory. The references' had like inputs, and are left out with their warnings. The first steps were stopped after six on purpose, which the DFT code can call a failure.", "run_times": ["relaxations with a learned potential, and not DFT (79 atoms): 32 s on one shared H100.", "search for poses with the learned potential PET-MAD-S 1.6.0 and D3 (79 atoms): 635 s on 16 vCPUs (AMD EPYC).", "r²SCAN+rVV10 first steps from several poses in the DFT code, 4 runs (79 atoms): 1,966 to 2,296 s each on 8 vCPUs (AMD EPYC, Intel Xeon).", "r²SCAN+rVV10 relaxation, 4 runs (79 atoms): 264 to 871 s each on 8 vCPUs (AMD EPYC).", "r²SCAN+rVV10 single point, 4 runs (79 atoms): 192 to 1,422 s each on 16 vCPUs (AMD EPYC, Intel Xeon).", "r²SCAN+rVV10 relaxation (79 atoms): 1,041 s on 16 vCPUs (Intel Xeon).", "run in the DFT code that needed more memory: 1,572 s on 16 vCPUs (Intel Xeon).", "r²SCAN+rVV10 single point (79 atoms): 602 s on 32 vCPUs (AMD EPYC).", "run in the DFT code that needed more memory, 2 runs: 190 to 581 s each on 8 vCPUs (AMD EPYC, Intel Xeon).", "rev-vdW-DF2 relaxation (79 atoms): 394 s on 16 vCPUs (Intel Xeon).", "rev-vdW-DF2 single point, 2 runs (79 atoms): 79 to 442 s each on 16 vCPUs (AMD EPYC, Intel Xeon).", "vdW-DF2 relaxation, 2 runs (79 atoms): 276 to 461 s each on 16 vCPUs (AMD EPYC, Intel Xeon).", "vdW-DF2 single point (79 atoms): 228 s on 32 vCPUs (AMD EPYC).", "rev-vdW-DF2 relaxation (79 atoms): 280 s on 8 vCPUs (AMD EPYC).", "vdW-DF2 single point (79 atoms): 145 s on 16 vCPUs (Intel Xeon)."]}